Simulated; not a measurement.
{"formula": "La7PCl12", "space_group": "R-3", "property": "effective masses", "method": {"name": "r²SCAN+rVV10 without spin–orbit coupling or phonons, as the bare bands' conductivity masses, averaged over each edge's carriers at 300 K", "program": "The DFT code and BoltzTraP2 26.3.1"}, "notes": ["A carrier's mass is the harmonic mean over directions.", "The distance to the next band is the least at one k-point, among the states within 0.1 eV of the edge.", "Coordinates of k are in the reciprocal axes of the conventional cell."], "caution": "Some of these results are doubtful; see the notes after them.", "values": {"electron_mass_mₑ": 1.2, "electron_masses_by_direction_mₑ": {"in the ab plane": 23, "along c": 0.43}, "electron_density_of_states_mass_mₑ": 4.5, "effective_density_of_conduction_states_at_300_K_per_cm3": 2.4e+20, "conduction_bottom_at": "zone-boundary point k = (0.5, 0, 0.5)", "distance_to_the_next_conduction_band_eV": 0.34, "hole_mass_mₑ": 0.85, "hole_masses_by_direction_mₑ": {"in the ab plane": 0.77, "along c": 1.0}, "hole_density_of_states_mass_mₑ": 2.2, "effective_density_of_valence_states_at_300_K_per_cm3": 7.9e+19, "valence_top_at": "zone-boundary point k = (0.5, 0, 0.5)", "distance_to_the_next_valence_band_eV": 0.12}, "structure": {"cell": {"a": 14.693, "c": 10.049}, "sites": [["La", "3a", 0, 0, 0], ["La", "18f", 0.0443, 0.1721, 0.343], ["P", "3b", 0, 0, 0.5], ["Cl", "18f", 0.0227, 0.5852, 0.165], ["Cl", "18f", 0.0458, 0.1778, 0.8398]], "relaxed_in": "r²SCAN+rVV10", "starting_structure": "a calculated one from the Alexandria database"}, "ground_state": {"method": "r²SCAN+rVV10", "program": "dft", "energy_above_hull_meV_per_atom": 54, "magnetic_order": "none"}, "notes_on_the_results": {"notes": ["The gap of these bands, 0.13 eV, is well under HSE06's with spin–orbit coupling, 0.26, so their edges may be other states than the real ones, or have other shapes.", "The remaining notes are on the crystal's structure and ground state.", "In r²SCAN+rVV10, a gap as narrow as this crystal's is often half the real one, or less."], "on_the_method": {"known_error": "These bands' gap is far from HSE06's, which our tests don't cover, and a light band's mass can then be off by a factor of two or more."}}, "run_times": {"this_property": ["r²SCAN+rVV10 single point with band energies, 6 runs (20 atoms, 54 k-points): from 16 s (bands at 151 k-points) to 74 s (bands at 320 k-points) on 16 vCPUs, summing to 5.0 min.", "BoltzTraP2, band interpolation and Boltzmann transport (20 atoms, 6 bands, 643 irreducible k-points): 10 s on 4 vCPUs (AMD EPYC).", "Together these used 80 vCPU-minutes."]}}